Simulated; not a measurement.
{"formula": "Sn3BrCl5", "space_group": "C2/m", "property": "electric field gradients and quadrupole couplings", "method": {"name": "r²SCAN+rVV10", "program": "dft", "known_error": "In our tests on 74 crystals, 83 quadrupole couplings of various elements lay typically 10% from the measured ones, and within 25% four times in five, though small ones can be far off."}, "notes": ["The gradients are for atoms at rest. Vzz is the tensor's principal value of largest size. A coupling is the size of eQVzz/h, for the isotope's tabulated quadrupole moment Q (Stone, IAEA, INDC(NDS)-0833, 2021). A site's number counts its element's sites in the structure's order.", "Spin–orbit coupling is left out, which can move the gradients at and beside Sn. In our tests it moved some heavy elements' by next to nothing, and Bi's in Bi₂Se₃ by over half.", "The remaining notes are on the crystal's structure and ground state.", "The gap of a halide in r²SCAN+rVV10 is typically 25 to 35% too narrow, by our tests.", "With spin–orbit coupling a gap in r²SCAN+rVV10 is usually too narrow, so it needn't be nearer the real one than the gap without."], "caution": "Some of these results are doubtful; see the notes after them.", "values": {"sites": {"Sn1": {"Vzz_1e21_V_per_m2": 2.66, "asymmetry": 0.42}, "Sn2": {"Vzz_1e21_V_per_m2": 3.53, "asymmetry": 0.86}, "Sn3": {"Vzz_1e21_V_per_m2": -9.23, "asymmetry": 0.69}, "Sn4": {"Vzz_1e21_V_per_m2": -10.1, "asymmetry": 0.21}, "Br": {"Vzz_1e21_V_per_m2": -21.2, "asymmetry": 0.59, "isotope": "79Br", "quadrupole_coupling_size_MHz": 158, "highest_NQR_line_MHz": 83.8}, "Cl1": {"Vzz_1e21_V_per_m2": -8.33, "asymmetry": 0.41, "Vzz_axis": "at 90° to its shortest bond (to Sn)", "isotope": "35Cl", "quadrupole_coupling_size_MHz": 16.5, "highest_NQR_line_MHz": 8.45}, "Cl2": {"Vzz_1e21_V_per_m2": 12.6, "asymmetry": 0.39, "Vzz_axis": "towards a neighbouring Sn", "isotope": "35Cl", "quadrupole_coupling_size_MHz": 24.9, "highest_NQR_line_MHz": 12.7}, "Cl3": {"Vzz_1e21_V_per_m2": 10.7, "asymmetry": 0.57, "Vzz_axis": "towards a neighbouring Sn", "isotope": "35Cl", "quadrupole_coupling_size_MHz": 21.2, "highest_NQR_line_MHz": 11.2}, "Cl4": {"Vzz_1e21_V_per_m2": -9.82, "asymmetry": 0.39, "Vzz_axis": "at 88° to its shortest bond (to Sn)", "isotope": "35Cl", "quadrupole_coupling_size_MHz": 19.4, "highest_NQR_line_MHz": 9.94}}}, "structure": {"cell": {"a": 12.233, "b": 9.223, "c": 10.762, "beta": 110.27}, "sites": [["Sn", "2a", 0, 0, 0], ["Sn", "2c", 0, 0, 0.5], ["Sn", "4i", 0.3321, 0, 0.8251], ["Sn", "4i", 0.357, 0, 0.316], ["Br", "4i", 0.1143, 0, 0.2944], ["Cl", "4g", 0, 0.3037, 0], ["Cl", "4i", 0.2284, 0, -0.0046], ["Cl", "4i", 0.3894, 0, 0.5637], ["Cl", "8j", 0.1581, 0.1961, 0.6758]], "relaxed_in": "r²SCAN+rVV10", "starting_structure": "a calculated one from the Alexandria database"}, "ground_state": {"method": "r²SCAN+rVV10", "program": "dft", "energy_above_hull_meV_per_atom": 75, "magnetic_order": "none"}, "notes_on_the_results": {"notes": ["By Löwdin's projections, Cl2's p orbital along the axis of Vzz holds 1.64 electrons, and the two across it 1.90 each on average; Cl3's p orbital along the axis of Vzz holds 1.67 electrons, and the two across it 1.89 each on average; Cl4's p orbital along the axis of Vzz holds 1.95 electrons, and the two across it 1.75 each on average. These counts move charge from anions to cations, so they compare only between sites with like neighbours, and to about 0.03 electron. In our tests such counts followed large changes of a gradient, but not always those of about 10%.", "Where the asymmetry is near 1, Vzz's sign and axis say little."]}, "run_times": {"this_property": ["r²SCAN+rVV10 single point with electric field gradients (18 atoms, 75 k-points): 15 s on 16 vCPUs (Intel Xeon).", "r²SCAN+rVV10 single point (18 atoms, 75 k-points): 9 s on 16 vCPUs (AMD EPYC).", "Together these used 6.4 vCPU-minutes."]}}